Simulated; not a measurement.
{"material": "amorphous SiO₂/largely crystalline HfO₂ with an oxide layer of 75% Sr and 25% Nd", "family": "dipole layers between amorphous silica and largely crystalline hafnia", "design": {"dopant": "Nd", "codopant": "Sr", "share": 75}, "added_cations_1e14_per_cm2": {"Nd": 1.81, "Sr": 5.44}, "method": "Learned potentials made this structure. NEP89 quenched the two films, and PET-MAD relaxed them, and then, with every mass set to 25 u, melted the middle of the stack at 5000 K, held it at 3200 K for 4.5 ps, cooled it to 1400 K in 9 ps and then to 100 K, and relaxed it. r²SCAN in our DFT code at 500 eV (PAW, Γ point, dipole correction) then relaxed it for up to 12 steps, towards 0.12 eV/Å. Atoms tagged 0 stayed where the potentials put them, and those tagged 2 moved as one body. The undoped stacks' and crystalline oxides' values were calculated beforehand in our DFT code, with the same PAW files. A threshold shift is the vacuum step of a blank, which is the same stack with a layer of HfO₂, less this stack's. The learned potential is poor for open 4f shells, so it melted La in place of Nd, and only the DFT relaxation tells the two apart. There Nd is trivalent, with its 4f electrons held in the core, so their levels are left out of the gap.", "check_against_measurements": "This method missed its check: for six elements, differences between mean shifts were 0.32 V off, where 0.25 was allowed and predicting no change gives 0.44. That supports a large change's direction, and not its size. The other quantities are unchecked. No measured shift was compared for Nd. Measured with Sr alone, in other stacks: the most negative of five caps of unknown dose (Kirsch et al., Applied Physics Letters, 2008), whose shifts were 0.25 to 0.6 V in size (Sivasubramani et al., VLSI Symposium 2007).", "limits": "There is no silicon channel, gate metal or fixed charge, and the layer was put at the interface by hand. The potentials have no explicit long-range electrostatics. PET-MAD's energies favour large dipoles more than r²SCAN's do, so it probably exaggerates differences between layers. The slab's free faces can set its gap. The melt's height is fixed by an assumed volume for each oxide, which the added thickness mostly repeats.", "note": "This is one small glass. Its step scatters from glass to glass by 0.6 to 1.2 V, depending on the layer, so only the mean of many is a prediction. A state's shares are as our DFT code divides it among the atoms, and another division would give other shares.", "caution": "Some of these results are doubtful; see the notes after them.", "zero_of_the_shifts": "The blank only adds HfO₂ to HfO₂, which should shift nothing, yet its vacuum step lies 0.26 ± 0.05 V from that of the stack with no layer, for an unknown cause. So the zero of these shifts is unsure by about that much, and those from the blank were mostly more negative than the measured ones.", "threshold_shift_of_all_cells_V": {"mean": -0.955, "standard_error": 0.083, "cells": 128, "mean_from_the_stack_with_no_layer": -0.69}, "r2SCAN": {"vacuum_step_hafnia_less_silica_eV": -1.359, "slab_gap_eV": 3.801, "highest_filled_state_shares": {"O": 0.95, "Si": 0.02, "Hf": 0.01, "Sr": 0.01, "Nd": 0.0}, "lowest_empty_state_shares": {"O": 0.39, "Si": 0.0, "Hf": 0.61, "Sr": 0.0, "Nd": 0.0}, "threshold_shift_V": -0.023, "largest_force_left_eV_per_angstrom": 0.083, "dopants": {"Nd": {"effective_coordination_number": 6.14, "oxygen_bond_angstrom": 2.412, "share_of_its_oxygens_on_Si": 0.8, "share_of_its_oxygens_on_Hf": 0.2}, "Sr": {"effective_coordination_number": 5.13, "oxygen_bond_angstrom": 2.55, "share_of_its_oxygens_on_Si": 0.6, "share_of_its_oxygens_on_Hf": 0.44}}, "Si_O_Si_bridges": 42, "oxygens_on_one_Si": 12, "O_O_bonds": 0}, "structure_from_the_learned_potentials": {"cell_angstrom": [10.5, 10.5, 29.0], "elements": "O O O O O O O O Si O Si O O O Si O Si O O Si O Si O O Si Si Si O O O Si O O O Si O Si O O O Si O O O O O O O O Si Si Si Si O Si O O O O Si O O Si O Si O Si O O O Si Si Hf O O Hf Hf O O O O Hf O O O O O Hf O Hf O O O O Hf O O Hf O Hf O Hf O O O O O O Hf O O O O Hf Hf Hf O Hf O O Hf O O O Hf O Hf O O O Hf Hf O O Hf O Hf O O O Hf O Hf O Sr O Sr O Nd O O O Sr O Sr Nd O Sr O Sr O", "tags": "00101010110110110010100000011110010101010110100010100010111100111010101121212222121221211112112121121212221122221211212211212212212211211112121111111111111111111", "positions_angstrom": [[5.346, 7.885, 5.441], [6.791, 5.822, 5.842], [5.735, 9.236, 14.449], [0.037, 2.566, 6.657], [3.604, 7.312, 12.177], [3.437, 4.273, 8.076], [5.248, 5.638, 11.324], [1.665, 0.792, 5.689], [3.366, 8.605, 11.235], [6.24, 3.106, 11.803], [1.586, 2.216, 6.451], [7.034, 4.933, 9.493], [0.546, 10.086, 9.561], [2.336, 8.826, 7.188], [7.539, 0.642, 9.533], [4.315, 2.622, 9.647], [7.77, 0.373, 6.29], [4.191, 5.452, 5.818], [6.33, 7.531, 9.856], [1.474, 7.513, 7.664], [3.694, 0.438, 14.301], [8.383, 5.905, 6.111], [7.542, 0.557, 7.886], [5.347, 9.317, 7.638], [9.937, 8.491, 5.901], [5.214, 8.133, 8.752], [2.143, 9.734, 5.827], [1.79, 3.315, 9.98], [1.34, 2.425, 18.374], [3.93, 8.423, 9.719], [8.615, 9.154, 11.482], [5.153, 6.782, 7.837], [8.458, 3.424, 7.977], [1.732, 0.758, 12.595], [2.932, 2.97, 8.891], [3.985, 9.89, 11.92], [5.375, 6.476, 6.24], [5.81, 6.775, 13.649], [8.534, 5.994, 7.737], [1.754, 8.608, 11.362], [9.028, 3.075, 6.479], [9.376, 10.33, 12.292], [9.674, 5.05, 9.964], [8.937, 9.77, 5.991], [9.745, 8.112, 10.882], [9.098, 7.178, 5.365], [3.725, 9.862, 5.386], [1.899, 6.135, 6.884], [7.843, 9.665, 10.154], [8.52, 4.809, 8.847], [4.62, 6.18, 12.725], [2.922, 4.879, 6.645], [5.168, 9.394, 6.009], [10.449, 7.977, 7.356], [6.78, 8.095, 13.936], [0.84, 8.941, 5.122], [6.1, 0.993, 10.256], [6.18, 1.378, 14.534], [7.554, 8.522, 12.569], [3.314, 0.652, 12.725], [6.382, 10.398, 5.576], [2.355, 1.893, 7.838], [0.622, 8.638, 10.185], [8.637, 1.63, 10.148], [5.232, 2.224, 10.931], [8.192, 1.866, 5.782], [5.189, 0.199, 14.977], [2.261, 3.598, 5.854], [1.342, 7.366, 9.285], [8.988, 4.465, 5.627], [9.274, 5.09, 11.611], [6.621, 6.062, 10.566], [3.962, 2.464, 23.452], [0.314, 4.232, 16.291], [2.673, 4.217, 23.822], [2.888, 6.065, 19.791], [1.297, 4.216, 22.353], [0.174, 9.466, 22.056], [7.954, 5.959, 21.862], [7.949, 9.461, 21.861], [6.799, 9.695, 18.2], [3.959, 9.464, 23.453], [9.276, 2.878, 17.991], [5.428, 5.965, 22.055], [5.113, 7.714, 23.874], [9.326, 4.208, 20.057], [2.701, 9.464, 21.87], [5.459, 4.155, 18.26], [9.664, 9.078, 18.616], [0.224, 4.267, 18.546], [9.274, 0.834, 19.752], [7.919, 7.713, 23.814], [0.624, 7.449, 16.07], [9.847, 1.81, 14.184], [1.296, 7.717, 22.354], [6.766, 0.81, 20.203], [2.668, 0.714, 23.824], [2.847, 9.348, 19.77], [1.689, 9.482, 18.128], [3.964, 5.964, 23.45], [1.565, 4.224, 20.197], [6.548, 4.216, 22.348], [4.071, 0.43, 19.655], [10.359, 7.717, 23.878], [5.115, 4.215, 23.875], [2.671, 7.717, 23.826], [9.648, 6.18, 18.467], [6.76, 4.173, 20.199], [9.207, 9.464, 23.445], [2.704, 5.968, 21.869], [0.177, 2.466, 22.056], [5.423, 9.466, 22.058], [3.954, 7.708, 19.237], [9.209, 2.465, 23.446], [5.54, 0.828, 18.342], [0.285, 0.542, 18.443], [5.11, 0.716, 23.877], [2.841, 2.43, 19.679], [7.917, 0.717, 23.81], [10.358, 0.715, 23.874], [9.554, 2.709, 15.911], [1.479, 7.689, 20.197], [7.92, 4.218, 23.823], [4.061, 4.456, 19.677], [6.54, 0.716, 22.345], [7.951, 2.473, 21.862], [8.031, 9.594, 19.717], [0.18, 5.967, 22.061], [10.362, 4.214, 23.876], [9.278, 3.541, 12.004], [1.294, 0.716, 22.352], [9.209, 5.963, 23.448], [8.084, 3.759, 15.102], [4.087, 1.894, 12.073], [6.543, 7.716, 22.344], [7.277, 7.712, 20.166], [0.512, 7.663, 17.991], [3.735, 5.129, 13.53], [10.27, 0.79, 16.578], [2.702, 2.462, 21.87], [8.016, 5.842, 19.708], [5.425, 2.466, 22.057], [8.113, 2.547, 19.689], [6.795, 5.733, 18.149], [5.694, 3.791, 14.58], [7.854, 5.954, 11.655], [0.398, 10.244, 14.434], [7.699, 7.666, 15.162], [7.979, 1.866, 12.832], [1.595, 0.667, 20.217], [10.405, 5.805, 12.51], [4.183, 2.442, 18.17], [5.977, 7.747, 17.133], [6.716, 2.489, 18.127], [9.39, 5.98, 14.93], [0.314, 1.554, 10.792], [1.763, 5.883, 18.133], [2.428, 5.43, 15.781], [4.671, 4.877, 16.594], [1.839, 5.51, 11.117], [4.941, 0.052, 16.567]]}, "structure_after_r2SCAN": {"cell_angstrom": [10.5, 10.5, 29.0], "elements": "O O O O O O O O Si O Si O O O Si O Si O O Si O Si O O Si Si Si O O O Si O O O Si O Si O O O Si O O O O O O O O Si Si Si Si O Si O O O O Si O O Si O Si O Si O O O Si Si Hf O O Hf Hf O O O O Hf O O O O O Hf O Hf O O O O Hf O O Hf O Hf O Hf O O O O O O Hf O O O O Hf Hf Hf O Hf O O Hf O O O Hf O Hf O O O Hf Hf O O Hf O Hf O O O Hf O Hf O Sr O Sr O Nd O O O Sr O Sr Nd O Sr O Sr O", "tags": "00101010110110110010100000011110010101010110100010100010111100111010101121212222121221211112112121121212221122221211212211212212212211211112121111111111111111111", "positions_angstrom": [[5.346, 7.885, 5.441], [6.791, 5.822, 5.842], [5.585, 8.945, 14.253], [0.037, 2.566, 6.657], [3.652, 7.306, 12.2], [3.437, 4.273, 8.076], [5.186, 5.633, 11.083], [1.665, 0.792, 5.689], [3.384, 8.556, 11.207], [6.291, 3.133, 11.743], [1.586, 2.216, 6.451], [7.022, 4.906, 9.433], [0.578, 10.144, 9.662], [2.336, 8.826, 7.188], [7.574, 0.634, 9.512], [4.312, 2.6, 9.647], [7.77, 0.373, 6.29], [4.191, 5.452, 5.818], [6.367, 7.555, 9.807], [1.474, 7.513, 7.664], [3.685, 0.303, 14.163], [8.383, 5.905, 6.111], [7.542, 0.557, 7.886], [5.347, 9.317, 7.638], [9.937, 8.491, 5.901], [5.214, 8.133, 8.752], [2.143, 9.734, 5.827], [1.783, 3.286, 9.987], [1.746, 2.452, 17.761], [3.899, 8.329, 9.686], [8.564, 9.091, 11.37], [5.153, 6.782, 7.837], [8.458, 3.424, 7.977], [1.845, 0.65, 12.354], [2.932, 2.97, 8.891], [4.087, 9.862, 11.76], [5.375, 6.476, 6.24], [5.858, 6.533, 13.475], [8.534, 5.994, 7.737], [1.77, 8.542, 11.391], [9.028, 3.075, 6.479], [9.257, 10.243, 12.261], [9.694, 5.111, 9.924], [8.937, 9.77, 5.991], [9.756, 8.086, 10.84], [9.098, 7.178, 5.365], [3.725, 9.862, 5.386], [1.899, 6.135, 6.884], [7.865, 9.626, 10.024], [8.52, 4.809, 8.847], [4.631, 6.064, 12.531], [2.922, 4.879, 6.645], [5.168, 9.394, 6.009], [10.449, 7.977, 7.356], [6.744, 7.927, 13.703], [0.84, 8.941, 5.122], [6.135, 0.983, 10.238], [6.237, 1.076, 14.258], [7.402, 8.441, 12.324], [3.4, 0.591, 12.583], [6.382, 10.398, 5.576], [2.355, 1.893, 7.838], [0.64, 8.667, 10.196], [8.653, 1.594, 10.182], [5.284, 2.225, 10.889], [8.192, 1.866, 5.782], [5.192, -0.035, 14.75], [2.261, 3.598, 5.854], [1.343, 7.395, 9.281], [8.988, 4.465, 5.627], [9.253, 5.096, 11.56], [6.618, 6.065, 10.464], [4.295, 2.494, 22.876], [0.513, 4.232, 15.8], [3.006, 4.248, 23.246], [3.196, 6.087, 19.219], [1.63, 4.246, 21.776], [0.507, 9.497, 21.479], [8.287, 5.99, 21.285], [8.282, 9.491, 21.285], [7.194, 9.791, 17.602], [4.292, 9.494, 22.876], [9.74, 2.678, 17.515], [5.76, 5.995, 21.478], [5.446, 7.744, 23.297], [9.621, 4.236, 19.439], [3.033, 9.495, 21.293], [5.778, 4.176, 17.72], [9.975, 9.112, 18.102], [0.545, 4.262, 17.982], [9.586, 0.83, 19.288], [8.251, 7.743, 23.237], [0.817, 7.538, 15.559], [10.244, 1.793, 13.594], [1.629, 7.747, 21.778], [7.074, 0.834, 19.648], [3.001, 0.745, 23.248], [3.151, 9.413, 19.186], [1.973, 9.545, 17.576], [4.297, 5.994, 22.874], [1.877, 4.25, 19.621], [6.881, 4.246, 21.771], [4.387, 0.501, 19.176], [10.692, 7.747, 23.301], [5.448, 4.245, 23.298], [3.003, 7.748, 23.249], [9.938, 6.206, 17.864], [7.075, 4.21, 19.629], [9.54, 9.494, 22.869], [3.037, 5.998, 21.292], [0.51, 2.497, 21.48], [5.756, 9.497, 21.481], [4.258, 7.743, 18.682], [9.542, 2.496, 22.869], [5.875, 0.852, 17.859], [0.552, 0.649, 17.911], [5.443, 0.746, 23.3], [3.194, 2.454, 19.108], [8.25, 0.747, 23.234], [10.69, 0.746, 23.298], [9.897, 2.577, 15.352], [1.806, 7.73, 19.625], [8.253, 4.248, 23.246], [4.375, 4.477, 19.138], [6.873, 0.746, 21.768], [8.284, 2.504, 21.286], [8.354, 9.612, 19.152], [0.513, 5.998, 21.485], [10.695, 4.244, 23.3], [9.253, 3.542, 11.856], [1.627, 0.746, 21.776], [9.542, 5.994, 22.872], [8.195, 3.329, 14.703], [4.21, 1.883, 12.101], [6.876, 7.746, 21.768], [7.538, 7.733, 19.561], [0.806, 7.727, 17.485], [3.712, 4.943, 13.181], [10.495, 0.683, 16.026], [3.035, 2.492, 21.294], [8.32, 5.87, 19.114], [5.758, 2.497, 21.48], [8.439, 2.549, 19.13], [7.154, 5.714, 17.529], [5.609, 3.509, 14.2], [7.826, 5.94, 11.578], [0.52, 9.941, 14.046], [7.755, 7.641, 14.888], [8.03, 1.814, 12.696], [1.899, 0.71, 19.645], [10.367, 5.797, 12.49], [4.544, 2.456, 17.606], [6.088, 7.802, 16.82], [7.066, 2.511, 17.574], [9.398, 5.95, 14.869], [0.322, 1.629, 10.922], [2.037, 5.927, 17.591], [2.574, 5.53, 15.26], [4.855, 4.919, 16.153], [1.779, 5.509, 11.024], [4.999, -0.176, 16.344]]}, "notes_on_the_results": {"known_limit": "Where our DFT code holds a lanthanide's 4f shell in the core, it uses pslibrary's PAW files with an added f projector. That projector was set by agreement with VASP, so a repeat in VASP isn't wholly independent. "}, "run_times": ["melt and quench of 2 cells with the learned potential PET-MAD, 64 runs (161 atoms): 1,930 to 5,712 s each on 4 vCPUs (AMD EPYC, Intel Xeon).", "r²SCAN relaxation in our DFT code, 128 runs (161 atoms): 146 to 1,354 s each on 16 vCPUs (AMD EPYC, Intel Xeon).", "HSE06 single point in our DFT code, 4 runs (161 atoms): 535 to 1,103 s each on 16 vCPUs (AMD EPYC, Intel Xeon)."]}